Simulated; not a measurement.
{"formula": "Ca2MgSbAs", "space_group": "Cmc2_1", "property": "dielectric response", "method": {"name": "r²SCAN perturbation theory for the field, and r²SCAN+rVV10 finite displacements for the vibrations, at 0 K", "program": "dft", "known_error": "In our tests against measurements, in r²SCAN, electronic permittivities of main-group and closed-shell compounds were typically 4% too high (65 crystals), and static ones under 20 were 4% off (85, mostly measured at room temperature)."}, "notes": ["In our tests on crystals that have gaps under 1.5 eV and no Pb or Bi, the electronic permittivity was up to 40% off.", "The indices and the reflectance, at normal incidence, hold well below the gap and above the vibrations, and the polarisability is by Clausius and Mossotti's relation. A single permittivity is a mean over directions, and the single index and the reflectance follow from the mean electronic permittivity. The principal indices are listed lowest first, and the birefringence is their spread.", "Tensors have x along a and y in the plane of a and b, and a Born tensor is that of the atom at its site's listed position, with a row for each direction of the field. An element's sites are numbered in the structure's order.", "The listed frequencies are harmonic, at Γ and transverse, with each degenerate set given once. Stability away from Γ wasn't calculated.", "The static permittivity is for a cell that keeps its shape, so it leaves out any part from a piezoelectric strain.", "The values leave out spin–orbit coupling.", "The remaining notes are on the crystal's structure and ground state.", "The gap in r²SCAN+rVV10 is typically 20 to 30% too narrow, by our tests.", "With spin–orbit coupling a gap in r²SCAN+rVV10 is usually too narrow, so it needn't be nearer the real one than the gap without."], "structure": {"cell": {"a": 4.403, "b": 16.458, "c": 7.62}, "sites": [["Ca", "4a", 0, 0.0389, 0], ["Ca", "4a", 0, 0.2107, 0.368], ["Mg", "4a", 0, 0.4003, 0.1655], ["Sb", "4a", 0, 0.4319, 0.7937], ["As", "4a", 0, 0.1758, 0.7544]], "relaxed_in": "r²SCAN+rVV10", "starting_structure": "a calculated one from the Open Quantum Materials Database"}, "values": {"static_permittivity": 14.7, "electronic_permittivity": 8.41, "ionic_permittivity": 6.28, "refractive_index": 2.9, "principal_refractive_indices": [2.888, 2.906, 2.907], "birefringence": 0.018, "reflectance_below_the_gap": 0.237, "electronic_polarisability_Å3_per_formula_unit": 23.5, "static_permittivity_tensor": [[14.0, 0, 0], [0, 15.3, 0], [0, 0, 14.7]], "electronic_permittivity_tensor": [[8.45, 0, 0], [0, 8.45, 0], [0, 0, 8.34]], "born_charges_e": [{"site": "Ca1", "mean": 2.04, "tensor": [[2.23, 0, 0], [0, 1.5, -0.11], [0, -0.06, 2.37]]}, {"site": "Ca2", "mean": 2.35, "tensor": [[2.34, 0, 0], [0, 2.91, -0.38], [0, -0.32, 1.8]]}, {"site": "Mg", "mean": 1.65, "tensor": [[1.81, 0, 0], [0, 1.45, -0.06], [0, 0.14, 1.7]]}, {"site": "Sb", "mean": -2.94, "tensor": [[-3.06, 0, 0], [0, -2.66, 0.47], [0, 0.09, -3.09]]}, {"site": "As", "mean": -3.1, "tensor": [[-3.32, 0, 0], [0, -3.2, -0.29], [0, -0.04, -2.78]]}], "infrared_active_frequencies_cm-1": [65, 94, 105, 105, 118, 122, 135, 136, 144, 154, 169, 178, 180, 183, 185, 186, 206, 211, 259, 277, 282, 285], "permittivity_that_each_adds": [0.25, 0.04, 0.01, 0.1, 0.01, 0.11, 0.54, 0.08, 0.39, 0.1, 0.02, 0.58, 0.16, 0.99, 1.36, 0.94, 0.11, 0.11, 0.0, 0.06, 0.3, 0.02], "other_optical_frequencies_cm-1": [93, 110, 151, 167, 282], "highest_polar_longitudinal_frequency_cm-1": 303}, "ground_state": {"method": "r²SCAN+rVV10", "program": "dft", "energy_above_hull_meV_per_atom": 11, "magnetic_order": "none"}, "notes_on_the_results": {"notes": ["Of the 6.28 that the ions add to the mean permittivity, 1.36 comes from the vibration at 185 cm⁻¹ (kinetic energy 75% Ca, 14% Sb and 11% As), 0.99 from that at 183 cm⁻¹ (58% Ca and 37% As) and 0.94 from that at 186 cm⁻¹ (71% Ca, 14% As and 11% Sb). The lowest vibration that adds 0.1 or more is at 65 cm⁻¹ (53% Sb, 23% As and 20% Ca), and adds 0.25. The polar vibrations' mean frequency, weighted by what each adds and taken over inverse squares, is 153 cm⁻¹.", "The lowest optical vibration's kinetic energy is 53% Sb, 23% As and 20% Ca, and the highest one's 79% Mg and 13% Ca."]}, "run_times": {"this_property": ["r²SCAN+rVV10 finite-difference Γ-point phonons with their ground state (10 atoms, 48 k-points): 99 s on 16 vCPUs (Intel Xeon).", "r²SCAN DFPT permittivity and Born charges with their ground state (10 atoms, 48 k-points, 162-point k-mesh for the density and further k-points of its own for the field's response): 82 s on 16 vCPUs (AMD EPYC).", "Together these used 48 vCPU-minutes."]}}